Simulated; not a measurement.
{"formula": "InO2H", "space_group": "Pnnm", "property": "spin–orbit splittings at the band edges", "method": {"name": "r²SCAN with spin–orbit coupling", "program": "dft", "known_error": "In our tests on 11 semiconductors with no atom heavier than tellurium, r²SCAN's split-off energies were typically 5% under the measured ones (in Carrier and Wei, arXiv:cond-mat/0403409), while its gaps are usually too narrow, and its spin splittings have had only one test against measurement (Sakano et al., arXiv:1205.3005)."}, "notes": ["The bands, and so the gap, were made self-consistent with spin–orbit coupling, with no atom moved.", "The crystal has an inversion, which with time reversal keeps every level twofold, so no band's spins are split.", "The remaining notes are on the crystal's structure and ground state.", "A measured crystal that otherwise matches it is reported with a distortion to a lower symmetry, which the calculated one lacks.", "A real form can lie above another if it is made at high pressure or temperature. DFT can also misrank two forms, as r²SCAN puts rutile above anatase, and hcp Co above bcc.", "The gap in r²SCAN is typically 20 to 30% too narrow, by our tests."], "structure": {"cell": {"a": 4.519, "b": 5.272, "c": 3.286}, "sites": [["In", "2a", 0, 0, 0], ["O", "4g", 0.2203, 0.3692, 0], ["H", "2c", 0, 0.5, 0]], "relaxed_in": "r²SCAN", "starting_structure": "a calculated one from the Materials Project"}, "values": {"r²SCAN_gap_without_the_coupling_eV": 2.68, "r²SCAN_gap_with_the_coupling_eV": 2.68, "valence_top_at": "Γ", "conduction_bottom_at": "Γ", "valence_spin_splitting_meV": 0, "valence_spin_splitting_coefficient_α_eV_Å": 0, "conduction_spin_splitting_meV": 0, "conduction_spin_splitting_coefficient_α_eV_Å": 0}, "measured": ["Measured on InOOH (phase not stated): band gap 3.7 eV.", "Measured on InHO2 (Pmn21): optical gap 3.7 eV (at an unstated temperature, by diffuse reflectance, on a powder)."], "ground_state": {"method": "r²SCAN", "program": "dft", "energy_above_hull_meV_per_atom": 17, "magnetic_order": "none"}, "notes_on_the_results": {"notes": ["Without the coupling, neither edge is a threefold level that lies clear of the other bands, so no split-off energy is given.", "The remaining notes are on the crystal's structure and ground state.", "The crystal lies 17 meV per atom above another structure of this formula, a measured one (COD 1527723) in space group Pmn2_1."]}, "run_times": {"this_property": ["r²SCAN+SOC single point with band energies (8 atoms, 120 k-points, with a search for the band edges over many further k-points): 5 s on 16 vCPUs (AMD EPYC)."]}}